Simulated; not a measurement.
{"formula": "TaSe2", "space_group": "P-6m2", "property": "shifts of the vibrations at Γ with pressure", "method": {"name": "harmonic modes at Γ, from force constants by displacements in r²SCAN+rVV10, in cells with 2% less and more volume, with the shape and atoms relaxed, in the same magnetic order", "program": "The DFT code, with our own scripts for the modes and their slopes", "known_error": "In our only test on a metal, Sb, the slope was nearly twice the measured one, while in 14 insulators without moments, half of 62 measured slopes, all under 10 cm⁻¹ per GPa, were met within 0.4."}, "notes": ["A Grüneisen parameter is −d ln ν/d ln V, and a slope is that times the frequency over the bulk modulus, both at zero pressure and 0 K.", "Under 50 cm⁻¹ neither a Grüneisen parameter nor a slope counts as a value, since a small error in the forces can change them much.", "In our tests, two codes' Grüneisen parameters differed by up to 0.15 for lines above 170 cm⁻¹, and mostly by up to 0.4 for those from 90 to 150, and none under 90 was compared. For a line near 90 cm⁻¹ that pressure softens fast, they were −5.9 and −4.4.", "In our tests on 20 non-magnetic metals in r²SCAN, 1.5 times the k-points along each axis changed the highest line's Grüneisen parameter by 3% or less in 18, and by 10 and 14% in the other two.", "The k-points can move a metal's low modes far: in our tests a denser mesh raised one by half in one metal, and made a large imaginary one real in another.", "The values leave out spin–orbit coupling.", "The remaining notes are on the crystal's structure and ground state.", "The magnetic orders were compared without spin–orbit coupling, which is strong on Ta, and can change which is lowest."], "caution": "Some of these results are doubtful; see the notes after them.", "structure": {"cell": {"a": 3.455, "c": 25.866}, "sites": [["Ta", "1a", 0, 0, 0], ["Ta", "1d", "1/3", "2/3", 0.5], ["Ta", "2g", 0, 0, 0.2491], ["Se", "2g", 0, 0, 0.4356], ["Se", "2h", "1/3", "2/3", 0.0644], ["Se", "2i", "2/3", "1/3", 0.1849], ["Se", "2i", "2/3", "1/3", 0.3136]], "relaxed_in": "r²SCAN+rVV10", "starting_structure": "a calculated one from the Materials Project"}, "values": {"highest_mode_slope_cm-1_per_GPa": 3.4, "highest_mode_gruneisen_parameter": 0.46, "least_gruneisen_parameter_of_modes_from_50_cm-1": 0.14, "modes": [{"frequency_cm-1": 14, "symmetry": "E″", "allowed_in": "Raman", "gruneisen_parameter": null, "slope_cm-1_per_GPa": null, "kinetic_energy_and_motion": "Ta 54%, Se 46%"}, {"frequency_cm-1": 14, "symmetry": "E′", "allowed_in": "Raman and infrared", "gruneisen_parameter": null, "slope_cm-1_per_GPa": null, "kinetic_energy_and_motion": "Ta 54%, Se 46%"}, {"frequency_cm-1": 20, "symmetry": "E′", "allowed_in": "Raman and infrared", "gruneisen_parameter": null, "slope_cm-1_per_GPa": null, "kinetic_energy_and_motion": "Ta 54%, Se 46%"}, {"frequency_cm-1": 27, "symmetry": "A2″", "allowed_in": "infrared", "gruneisen_parameter": null, "slope_cm-1_per_GPa": null, "kinetic_energy_and_motion": "Ta 55%, Se 45%"}, {"frequency_cm-1": 27, "symmetry": "A1′", "allowed_in": "Raman", "gruneisen_parameter": null, "slope_cm-1_per_GPa": null, "kinetic_energy_and_motion": "Ta 55%, Se 45%"}, {"frequency_cm-1": 38, "symmetry": "A2″", "allowed_in": "infrared", "gruneisen_parameter": null, "slope_cm-1_per_GPa": null, "kinetic_energy_and_motion": "Ta 56%, Se 44%"}, {"frequency_cm-1": 136, "symmetry": "E″", "allowed_in": "Raman", "gruneisen_parameter": 0.4, "slope_cm-1_per_GPa": 1.5, "kinetic_energy_and_motion": "Se 100%"}, {"frequency_cm-1": 137, "symmetry": "E″", "allowed_in": "Raman", "gruneisen_parameter": 0.5, "slope_cm-1_per_GPa": 1.9, "kinetic_energy_and_motion": "Se 100%"}, {"frequency_cm-1": 137, "symmetry": "E′", "allowed_in": "Raman and infrared", "gruneisen_parameter": 0.5, "slope_cm-1_per_GPa": 2.0, "kinetic_energy_and_motion": "Se 100%"}, {"frequency_cm-1": 138, "symmetry": "E″", "allowed_in": "Raman", "gruneisen_parameter": 0.6, "slope_cm-1_per_GPa": 2.3, "kinetic_energy_and_motion": "Se 100%"}, {"frequency_cm-1": 203, "symmetry": "E′", "allowed_in": "Raman and infrared", "gruneisen_parameter": 0.32, "slope_cm-1_per_GPa": 1.8, "kinetic_energy_and_motion": "Se 54%, Ta 46%; stretches Ta–Se"}, {"frequency_cm-1": 204, "symmetry": "E″", "allowed_in": "Raman", "gruneisen_parameter": 0.38, "slope_cm-1_per_GPa": 2.2, "kinetic_energy_and_motion": "Se 54%, Ta 46%; stretches Ta–Se"}, {"frequency_cm-1": 204, "symmetry": "E′", "allowed_in": "Raman and infrared", "gruneisen_parameter": 0.38, "slope_cm-1_per_GPa": 2.2, "kinetic_energy_and_motion": "Se 54%, Ta 46%; stretches Ta–Se"}, {"frequency_cm-1": 205, "symmetry": "E′", "allowed_in": "Raman and infrared", "gruneisen_parameter": 0.43, "slope_cm-1_per_GPa": 2.5, "kinetic_energy_and_motion": "Se 54%, Ta 46%; stretches Ta–Se"}, {"frequency_cm-1": 233, "symmetry": "A1′", "allowed_in": "Raman", "gruneisen_parameter": 0.14, "slope_cm-1_per_GPa": 0.9, "kinetic_energy_and_motion": "Se 100%"}, {"frequency_cm-1": 236, "symmetry": "A2″", "allowed_in": "infrared", "gruneisen_parameter": 0.33, "slope_cm-1_per_GPa": 2.1, "kinetic_energy_and_motion": "Se 99%"}, {"frequency_cm-1": 236, "symmetry": "A1′", "allowed_in": "Raman", "gruneisen_parameter": 0.35, "slope_cm-1_per_GPa": 2.3, "kinetic_energy_and_motion": "Se 100%"}, {"frequency_cm-1": 240, "symmetry": "A1′", "allowed_in": "Raman", "gruneisen_parameter": 0.52, "slope_cm-1_per_GPa": 3.5, "kinetic_energy_and_motion": "Se 100%"}, {"frequency_cm-1": 259, "symmetry": "A2″", "allowed_in": "infrared", "gruneisen_parameter": 0.23, "slope_cm-1_per_GPa": 1.6, "kinetic_energy_and_motion": "Se 53%, Ta 47%; stretches Ta–Se"}, {"frequency_cm-1": 263, "symmetry": "A1′", "allowed_in": "Raman", "gruneisen_parameter": 0.41, "slope_cm-1_per_GPa": 3.0, "kinetic_energy_and_motion": "Se 55%, Ta 45%; stretches Ta–Se"}, {"frequency_cm-1": 264, "symmetry": "A2″", "allowed_in": "infrared", "gruneisen_parameter": 0.41, "slope_cm-1_per_GPa": 3.0, "kinetic_energy_and_motion": "Se 56%, Ta 44%; stretches Ta–Se"}, {"frequency_cm-1": 268, "symmetry": "A2″", "allowed_in": "infrared", "gruneisen_parameter": 0.46, "slope_cm-1_per_GPa": 3.4, "kinetic_energy_and_motion": "Se 56%, Ta 44%; stretches Ta–Se"}], "bulk_modulus_GPa": 36, "percent_change_of_axes_for_1_percent_of_volume": {"a": 0.13, "c": 0.74}}, "measured": ["Measured on TaSe2 (phase not stated): bulk modulus 44 GPa."], "ground_state": {"method": "r²SCAN+rVV10", "program": "dft", "energy_above_hull_meV_per_atom": 0, "magnetic_order": "ferromagnetic", "kind_of_order_is_decided_in_this_method": false}, "notes_on_the_results": {"notes": ["If it's really a metal, free electrons largely hide the infrared lines.", "The lowest frequency is too near zero to tell whether the crystal would distort, since for such a vibration a real one under 20 cm⁻¹ can't be told from an imaginary one.", "A separate calculation of its harmonic spectrum, by frozen waves, found no imaginary mode at its own wavevectors.", "The remaining notes are on the crystal's structure and ground state.", "The magnetic order is undecided, since the lowest states are too close to rank with confidence. DFT often gives a metal weak moments that the real one lacks, so this one's may not be real.", "Spin–orbit coupling takes the ground state's density of states at the Fermi level from 0.45 to 0.61 per eV per atom. So large a change may come from a sharp peak, and is then unreliable.", "Spin–orbit coupling takes the ground state's largest spin moment from 0.41 to 0.27 μB."]}, "run_times": {"this_property": ["r²SCAN+rVV10 relaxation in a fixed cell, 7 runs (12 atoms, 392 k-points, spin-polarised): from 33 s to 1.8 min (both of those: 1 step) on 16 vCPUs, summing to 6.9 min.", "r²SCAN+rVV10 finite-difference Γ-point phonons with their ground state, 3 runs (12 atoms, 392 k-points, spin-polarised): 18 to 22 min each on 16 vCPUs (AMD EPYC), summing to 62 min.", "Together these used 18 vCPU-hours."]}}